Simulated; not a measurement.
{"material": "amorphous SiO₂/largely crystalline HfO₂ with an oxide layer of Dy, at 10.9×10¹⁴ cations/cm²", "family": "thinner and thicker dipole layers between amorphous silica and largely crystalline hafnia", "design": {"dopant": "Dy", "codopant": null, "share": 50, "cations": 12}, "added_cations_1e14_per_cm2": {"Dy": 10.88}, "method": "Learned potentials made this structure. NEP89 quenched the two films, and PET-MAD relaxed them, and then, with every mass set to 25 u, melted the middle of the stack at 5000 K, held it at 3200 K for 4.5 ps, cooled it to 1400 K in 9 ps and then to 100 K, and relaxed it. r²SCAN in our DFT code at 500 eV (PAW, Γ point, dipole correction) then relaxed it for up to 12 steps, towards 0.12 eV/Å. Atoms tagged 0 stayed where the potentials put them, and those tagged 2 moved as one body. The undoped stacks' and crystalline oxides' values were calculated beforehand in our DFT code, with the same PAW files. A threshold shift is the vacuum step of a blank, which is the same stack with a layer of HfO₂, less this stack's. The learned potential is poor for open 4f shells, so it melted Y in place of Dy, and only the DFT relaxation tells the two apart. There Dy is trivalent, with its 4f electrons held in the core, so their levels are left out of the gap. The blank's layer has as many cations as this one. What HSE06 adds to the blank is taken from a blank with eight. No cell was tested for whether bonds still join the silica to the hafnia.", "check_against_measurements": "At this dose the method failed its check. With La, Al and Y, mean shifts from the blank were 0.37 V off, where predicting no shift gives 0.29, though the three came out in the measured order. From the stack with no layer, which wasn't the check's zero, they were 0.20 V off. The measured values were interpolated or scaled from other doses, and the other elements and quantities are unchecked at this one. Measured with Dy alone, in other stacks: about −0.25 V from a 1 nm cap, of which an unknown share reached the interface (Van Elshocht et al., Journal of Vacuum Science and Technology B 27, 209, 2009).", "limits": "There is no silicon channel, gate metal or fixed charge, and the layer was put at the interface by hand. The potentials have no explicit long-range electrostatics. PET-MAD's energies favour large dipoles more than r²SCAN's do, so it probably exaggerates differences between layers. The slab's free faces can set its gap. The melt's height is fixed by an assumed volume for each oxide, which the added thickness mostly repeats.", "note": "This is one small glass. Its step scatters from glass to glass by 0.6 to 1.2 V, depending on the layer, so only the mean of many is a prediction. A state's shares are as our DFT code divides it among the atoms, and another division would give other shares.", "caution": "Some of these results are doubtful; see the notes after them.", "zero_of_the_shifts": "The blank only adds HfO₂ to HfO₂, which should shift nothing, yet its vacuum step lies 0.41 ± 0.05 V from that of the stack with no layer, for an unknown cause. So the zero of these shifts is unsure by about that much, and those from the blank were mostly more negative than the measured ones.", "threshold_shift_of_all_cells_V": {"mean": -0.648, "standard_error": 0.07, "cells": 127, "mean_from_the_stack_with_no_layer": -0.243}, "r2SCAN": {"vacuum_step_hafnia_less_silica_eV": -0.367, "slab_gap_eV": 4.132, "highest_filled_state_shares": {"O": 0.94, "Si": 0.0, "Hf": 0.01, "Dy": 0.05}, "lowest_empty_state_shares": {"O": 0.65, "Si": 0.1, "Hf": 0.02, "Dy": 0.23}, "threshold_shift_V": -1.086, "largest_force_left_eV_per_angstrom": 0.072, "dopants": {"Dy": {"effective_coordination_number": 4.97, "oxygen_bond_angstrom": 2.252, "share_of_its_oxygens_on_Si": 0.41, "share_of_its_oxygens_on_Hf": 0.41}}, "Si_O_Si_bridges": 42, "oxygens_on_one_Si": 12, "O_O_bonds": 0}, "structure_from_the_learned_potentials": {"cell_angstrom": [10.5, 10.5, 30.0], "elements": "O Si O Si O O Si Si O Si O Si O O O O Si O O O O Si Si O O O Si O O O O O Si O O O O Si O O O O Si O O Si Si Si O O O Si O O Si O O O O O O Si Si O O O O O Si Si Si Si O O O O O Hf O Hf O Hf O O O O Hf O O O Hf O O O Hf Hf O O O O O Hf O O O Hf O O O O O Hf Hf Hf Hf Hf Hf O O Hf O O O O Hf Hf O Hf O O Hf O Hf O O O O Hf Hf Hf O O O O O O O O O O O O Dy Dy O O Dy Dy Dy O Dy O O Dy Dy O Dy O Dy Dy O O Dy O", "tags": "110001111000001110101000011001101010100010010100000011001001111111111100121211121111221212211211111221221222122112122122212212122222111122121211111111111111111111111111111111", "positions_angstrom": [[2.853, 0.632, 12.915], [7.176, 2.366, 11.031], [5.775, 4.204, 5.3], [0.482, 7.724, 5.944], [7.397, 4.171, 7.31], [2.684, 3.796, 9.785], [5.753, 10.327, 10.738], [4.025, 8.722, 16.627], [9.249, 4.616, 17.613], [7.151, 4.893, 5.863], [1.87, 5.605, 8.179], [2.647, 4.184, 8.189], [4.549, 8.046, 6.201], [10.038, 4.964, 7.175], [7.055, 2.665, 9.438], [6.672, 3.613, 11.965], [5.808, 6.976, 9.647], [0.224, 9.252, 5.399], [7.261, 7.774, 9.625], [6.677, 8.81, 7.314], [6.008, 1.287, 11.479], [1.114, 0.074, 5.852], [10.056, 5.0, 5.544], [2.691, 8.866, 8.104], [0.391, 0.531, 7.22], [1.068, 5.192, 11.601], [1.928, 3.832, 11.227], [0.072, 7.45, 7.519], [1.223, 1.496, 5.07], [9.999, 6.86, 12.478], [1.519, 9.041, 13.353], [8.544, 4.627, 5.039], [3.413, 9.04, 9.612], [0.797, 4.043, 5.063], [0.375, 0.272, 11.776], [3.434, 2.932, 5.355], [6.976, 10.258, 9.642], [5.918, 7.465, 6.832], [4.088, 4.281, 7.454], [10.306, 6.548, 5.061], [3.843, 6.399, 13.095], [8.363, 1.619, 7.405], [0.286, 5.98, 8.2], [0.763, 2.717, 11.226], [2.669, 10.062, 5.905], [7.074, 5.187, 11.758], [9.507, 0.617, 8.027], [7.537, 9.067, 8.66], [5.611, 6.534, 8.125], [2.092, 7.518, 5.892], [8.942, 9.605, 8.132], [4.738, 3.371, 6.257], [8.667, 1.889, 11.523], [9.98, 1.206, 9.451], [7.131, 2.637, 7.795], [1.788, 3.089, 7.317], [10.184, 6.141, 9.674], [5.706, 2.26, 7.028], [6.842, 6.506, 5.895], [6.946, 6.153, 13.028], [4.41, 10.328, 9.782], [10.186, 1.514, 11.008], [3.566, 4.887, 13.614], [6.055, 5.728, 10.614], [4.691, 4.073, 14.452], [4.407, 7.768, 9.958], [7.312, 5.918, 16.012], [2.31, 9.26, 10.799], [1.837, 10.102, 12.15], [10.054, 5.83, 11.251], [1.808, 2.898, 5.679], [3.081, 8.616, 6.539], [0.091, 0.812, 15.526], [1.99, 8.98, 24.957], [0.237, 0.065, 19.248], [5.49, 8.978, 24.953], [5.489, 7.943, 21.139], [0.247, 6.888, 20.867], [9.008, 7.972, 20.795], [3.741, 2.581, 24.519], [1.955, 2.678, 21.043], [3.694, 1.558, 20.816], [2.535, 9.216, 17.152], [3.775, 5.434, 19.21], [3.743, 4.05, 23.128], [7.242, 4.049, 23.137], [5.497, 4.13, 19.564], [1.999, 6.537, 24.901], [1.965, 7.978, 21.001], [0.24, 4.053, 23.14], [7.24, 2.576, 24.523], [0.411, 7.989, 18.96], [5.449, 0.169, 21.287], [8.99, 6.536, 24.908], [3.749, 6.786, 20.811], [0.238, 1.499, 20.737], [3.806, 0.282, 19.214], [0.258, 5.418, 19.532], [2.085, 5.417, 21.261], [1.994, 3.729, 24.949], [7.244, 1.324, 22.937], [5.451, 9.393, 19.675], [3.748, 6.578, 22.942], [0.232, 1.327, 22.942], [9.041, 2.677, 21.01], [5.493, 5.167, 23.425], [0.238, 9.299, 23.143], [7.243, 6.577, 22.946], [5.456, 5.416, 21.255], [3.739, 9.298, 23.136], [8.988, 3.728, 24.957], [8.954, 4.18, 19.599], [1.988, 4.132, 19.572], [3.742, 7.829, 24.529], [2.01, 9.339, 19.43], [0.24, 7.832, 24.536], [8.99, 5.168, 23.432], [2.018, 0.132, 21.167], [5.491, 1.284, 24.889], [7.24, 7.829, 24.533], [3.739, 1.323, 22.937], [8.985, 0.174, 21.209], [7.242, 9.296, 23.138], [5.492, 6.534, 24.902], [8.935, 9.462, 19.357], [0.239, 2.58, 24.527], [3.68, 2.872, 19.154], [5.491, 10.412, 23.42], [0.242, 6.579, 22.951], [8.988, 8.98, 24.961], [1.989, 10.416, 23.426], [5.488, 3.726, 24.949], [7.214, 6.81, 20.813], [3.772, 8.211, 19.315], [7.135, 8.73, 14.962], [8.927, 5.458, 21.288], [1.988, 1.288, 24.893], [8.988, 10.416, 23.426], [7.275, 1.57, 20.807], [1.993, 5.169, 23.427], [1.753, 4.649, 17.462], [8.986, 1.285, 24.9], [8.6, 1.941, 16.971], [5.464, 2.672, 20.997], [8.695, 9.19, 17.354], [6.199, 1.638, 15.502], [5.347, 3.77, 17.428], [8.662, 4.993, 11.343], [3.376, 1.564, 15.711], [4.007, 9.09, 15.026], [0.293, 2.872, 19.1], [7.178, 5.458, 19.318], [4.679, 1.896, 13.948], [4.768, 1.479, 17.318], [0.097, 6.888, 15.332], [9.192, 3.976, 15.022], [2.01, 10.412, 15.136], [10.455, 2.855, 16.58], [8.759, 5.993, 14.426], [5.26, 9.549, 17.39], [0.221, 6.285, 17.426], [2.387, 5.15, 14.722], [7.174, 0.185, 19.326], [1.423, 6.908, 13.61], [6.912, 7.789, 16.932], [7.065, 8.146, 19.18], [5.551, 7.983, 13.619], [3.062, 3.802, 12.42], [8.446, 0.185, 15.796], [7.4, 3.698, 16.432], [5.708, 9.268, 11.931], [4.52, 7.156, 16.668], [3.757, 5.08, 16.656], [7.243, 2.976, 19.24]]}, "structure_after_r2SCAN": {"cell_angstrom": [10.5, 10.5, 30.0], "elements": "O Si O Si O O Si Si O Si O Si O O O O Si O O O O Si Si O O O Si O O O O O Si O O O O Si O O O O Si O O Si Si Si O O O Si O O Si O O O O O O Si Si O O O O O Si Si Si Si O O O O O Hf O Hf O Hf O O O O Hf O O O Hf O O O Hf Hf O O O O O Hf O O O Hf O O O O O Hf Hf Hf Hf Hf Hf O O Hf O O O O Hf Hf O Hf O O Hf O Hf O O O O Hf Hf Hf O O O O O O O O O O O O Dy Dy O O Dy Dy Dy O Dy O O Dy Dy O Dy O Dy Dy O O Dy O", "tags": "110001111000001110101000011001101010100010010100000011001001111111111100121211121111221212211211111221221222122112122122212212122222111122121211111111111111111111111111111111", "positions_angstrom": [[2.731, 0.437, 12.786], [7.122, 2.292, 11.006], [5.775, 4.204, 5.3], [0.482, 7.724, 5.944], [7.397, 4.171, 7.31], [2.636, 3.698, 9.742], [5.7, 10.293, 10.686], [3.864, 8.296, 16.334], [9.067, 4.181, 17.292], [7.151, 4.893, 5.863], [1.87, 5.605, 8.179], [2.647, 4.184, 8.189], [4.549, 8.046, 6.201], [10.038, 4.964, 7.175], [7.036, 2.643, 9.424], [6.628, 3.549, 11.904], [5.811, 6.964, 9.637], [0.224, 9.252, 5.399], [7.258, 7.773, 9.626], [6.677, 8.81, 7.314], [5.918, 1.25, 11.427], [1.114, 0.074, 5.852], [10.056, 5.0, 5.544], [2.691, 8.866, 8.104], [0.391, 0.531, 7.22], [1.037, 5.044, 11.526], [1.883, 3.67, 11.179], [0.072, 7.45, 7.519], [1.223, 1.496, 5.07], [9.986, 6.759, 12.379], [1.36, 8.854, 13.222], [8.544, 4.627, 5.039], [3.388, 8.983, 9.601], [0.797, 4.043, 5.063], [0.245, 0.101, 11.673], [3.434, 2.932, 5.355], [6.929, 10.261, 9.598], [5.918, 7.465, 6.832], [4.088, 4.281, 7.454], [10.306, 6.548, 5.061], [3.836, 6.14, 12.866], [8.363, 1.619, 7.405], [0.286, 5.98, 8.2], [0.713, 2.576, 11.246], [2.669, 10.062, 5.905], [7.048, 5.095, 11.642], [9.507, 0.617, 8.027], [7.537, 9.067, 8.66], [5.611, 6.534, 8.125], [2.092, 7.518, 5.892], [8.942, 9.605, 8.132], [4.738, 3.371, 6.257], [8.59, 1.772, 11.506], [9.952, 1.236, 9.426], [7.131, 2.637, 7.795], [1.788, 3.089, 7.317], [10.141, 6.105, 9.641], [5.706, 2.26, 7.028], [6.842, 6.506, 5.895], [6.926, 6.074, 12.882], [4.344, 10.294, 9.762], [10.11, 1.415, 11.003], [3.571, 4.667, 13.463], [6.055, 5.641, 10.492], [4.674, 3.825, 14.299], [4.396, 7.725, 9.953], [7.309, 5.591, 15.741], [2.226, 9.114, 10.722], [1.698, 9.926, 12.055], [10.037, 5.716, 11.19], [1.808, 2.898, 5.679], [3.081, 8.616, 6.539], [-0.059, 0.468, 15.27], [1.799, 8.49, 24.594], [0.059, -0.412, 18.913], [5.299, 8.488, 24.59], [5.306, 7.467, 20.783], [0.073, 6.412, 20.53], [8.835, 7.488, 20.459], [3.55, 2.09, 24.156], [1.763, 2.201, 20.695], [3.509, 1.091, 20.472], [2.367, 8.778, 16.852], [3.599, 4.983, 18.837], [3.552, 3.56, 22.765], [7.052, 3.558, 22.774], [5.334, 3.667, 19.249], [1.808, 6.047, 24.538], [1.79, 7.504, 20.67], [0.049, 3.563, 22.777], [7.049, 2.086, 24.16], [0.237, 7.513, 18.639], [5.266, -0.304, 20.936], [8.799, 6.046, 24.545], [3.568, 6.316, 20.457], [0.054, 1.026, 20.384], [3.63, -0.175, 18.877], [0.072, 4.928, 19.221], [1.916, 4.938, 20.899], [1.803, 3.238, 24.586], [7.053, 0.833, 22.574], [5.264, 8.929, 19.34], [3.558, 6.088, 22.58], [0.042, 0.837, 22.579], [8.866, 2.191, 20.662], [5.302, 4.677, 23.062], [0.047, 8.808, 22.78], [7.052, 6.086, 22.583], [5.266, 4.946, 20.904], [3.548, 8.808, 22.773], [8.797, 3.237, 24.594], [8.764, 3.699, 19.26], [1.795, 3.646, 19.232], [3.551, 7.339, 24.166], [1.829, 8.872, 19.111], [0.049, 7.341, 24.173], [8.799, 4.678, 23.07], [1.838, -0.342, 20.82], [5.301, 0.794, 24.526], [7.05, 7.338, 24.17], [3.548, 0.833, 22.574], [8.784, -0.308, 20.845], [7.052, 8.805, 22.775], [5.301, 6.044, 24.539], [8.751, 8.996, 19.044], [0.048, 2.09, 24.164], [3.512, 2.418, 18.813], [5.3, 9.922, 23.057], [0.052, 6.089, 22.588], [8.797, 8.489, 24.598], [1.798, 9.925, 23.062], [5.297, 3.236, 24.586], [7.04, 6.337, 20.467], [3.587, 7.743, 18.969], [6.964, 8.501, 14.748], [8.73, 4.972, 20.935], [1.798, 0.798, 24.53], [8.798, 9.926, 23.063], [7.083, 1.095, 20.457], [1.802, 4.679, 23.064], [1.554, 4.182, 17.142], [8.796, 0.795, 24.537], [8.412, 1.601, 16.647], [5.272, 2.198, 20.664], [8.548, 8.79, 17.039], [6.054, 1.274, 15.204], [5.229, 3.345, 17.127], [8.65, 4.863, 11.277], [3.256, 1.265, 15.528], [3.815, 8.697, 14.744], [0.111, 2.396, 18.746], [6.996, 4.996, 18.971], [4.508, 1.651, 13.747], [4.712, 1.08, 17.068], [0.057, 6.523, 15.102], [9.09, 3.607, 14.673], [1.882, 10.126, 15.009], [10.293, 2.491, 16.259], [8.753, 5.654, 14.19], [5.089, 9.131, 17.08], [0.042, 5.826, 17.15], [2.369, 4.926, 14.531], [6.97, -0.258, 18.953], [1.431, 6.714, 13.476], [6.775, 7.433, 16.628], [6.91, 7.702, 18.859], [5.45, 7.785, 13.407], [3.042, 3.55, 12.316], [8.291, -0.186, 15.514], [7.238, 3.338, 16.045], [5.682, 9.218, 11.847], [4.387, 6.744, 16.352], [3.611, 4.669, 16.468], [7.052, 2.503, 18.926]]}, "notes_on_the_results": {"known_limit": "Where our DFT code holds a lanthanide's 4f shell in the core, it uses pslibrary's PAW files with an added f projector. That projector was set by agreement with VASP, so a repeat in VASP isn't wholly independent. "}, "run_times": ["melt and quench of 2 cells with the learned potential PET-MAD, 64 runs (174 atoms): 2,479 to 5,408 s each on 4 vCPUs (AMD EPYC, Intel Xeon).", "r²SCAN relaxation in our DFT code, 127 runs (174 atoms): 151 to 1,354 s each on 16 vCPUs (AMD EPYC, Intel Xeon).", "HSE06 single point in our DFT code, 4 runs (174 atoms): 646 to 1,273 s each on 16 vCPUs (AMD EPYC, Intel Xeon)."]}